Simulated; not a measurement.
{"formula": "Cs2AgRhBr6", "space_group": "Fm-3m", "property": "Bader charges", "method": {"name": "r²SCAN+rVV10, with Bader's analysis of the density", "program": "our DFT code", "known_error": "In our tests on over 100 crystals, our DFT code's and VASP's mean charges of an element differed by 0.01 e in the median, and by about 0.3 e at most, in perchlorates, where our DFT code's match a calculation with all the electrons."}, "notes": ["A Bader charge is not an oxidation state: in a salt it's usually smaller, and in an alloy it also counts how the atoms share the space.", "Our own script averages the atoms' charges, and gives any maximum of the density on a bond between two like atoms of a non-metal or metalloid to those atoms.", "The remaining notes are on the crystal's structure and ground state.", "r²SCAN+rVV10 puts Cu's and Ag's filled d levels too high, so such a compound's gap is typically 1 to 2 eV too narrow, and can close."], "structure": {"cell": {"a": 10.606}, "sites": [["Cs", "8c", 0.25, 0.25, 0.25], ["Ag", "4a", 0, 0, 0], ["Rh", "4b", 0.5, 0.5, 0.5], ["Br", "24e", 0.2626, 0, 0]], "relaxed_in": "r²SCAN+rVV10", "starting_structure": "a calculated one from the Alexandria database"}, "values": {"mean_charges_e": {"Cs": 0.85, "Ag": 0.62, "Rh": 0.72, "Br": -0.5}, "mean_basin_volumes_Å3": {"Cs": 35.6, "Ag": 18.5, "Rh": 14.9, "Br": 32.2}}, "ground_state": {"method": "r²SCAN+rVV10", "program": "our DFT code", "energy_above_hull_meV_per_atom": 10, "magnetic_order": "none"}, "run_times": {"this_property": ["Our DFT code, r²SCAN+rVV10 single point with Bader charges (10 atoms, 5×5×5 k-mesh): 33 s on 4 vCPUs (Intel Xeon)."]}}